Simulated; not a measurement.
{"formula": "Sm3Sb5O12", "space_group": "I-43m", "property": "band gap under pressure", "method": {"name": "r²SCAN, from cells of slightly less and more volume with the shape and atoms relaxed, at 0 K", "program": "our DFT code", "known_error": "In our tests of r²SCAN on nine mostly stiff crystals without moments, the gap's dE/d ln V was on average 1.0 eV from the measured one and its dE/dP 7 meV per GPa, though a soft crystal's error per GPa can be many times that; none of those tests used our PAW files with 4f in the core."}, "notes": ["The slopes leave out spin–orbit coupling, which can change them.", "The remaining notes are on the crystal's structure and ground state.", "Sm is calculated as trivalent, with its 4f electrons held in the core, so their moment and levels are left out. Its PAW file is pslibrary's, regenerated with an added f projector that was set by agreement with VASP.", "Sm's empty 4f level may really lie below the conduction band, and narrow the gap.", "The gap in r²SCAN is usually too narrow, unless a real 4f level lies inside it.", "The ground state's values with spin–orbit coupling are our DFT code's without it, plus the changes that VASP finds in r²SCAN, since our DFT code can't add it with our PAW files that hold 4f electrons in the core."], "caution": "Some of these results are doubtful; see the notes after them.", "structure": {"cell": {"a": 10.941}, "sites": [["Sm", "12d", 0.25, 0.5, 0], ["Sb", "8c", 0.2447, 0.2447, 0.2447], ["Sb", "12e", 0.2811, 0, 0], ["O", "24g", 0.0986, 0.0986, 0.3931], ["O", "24g", 0.1388, 0.1388, 0.6636]], "relaxed_in": "r²SCAN", "starting_structure": "a calculated one from the Materials Project"}, "values": {"gap_slope_with_pressure_meV_per_GPa": null, "gap_slope_with_log_volume_eV": null, "least_direct_gap_slope_with_log_volume_eV": null, "hydrostatic_bulk_modulus_GPa": 67.6}, "ground_state": {"method": "r²SCAN", "program": "our DFT code", "energy_above_hull_meV_per_atom": 0, "band_gap_eV": 3.62, "band_gap_with_spin_orbit_eV": 3.61, "magnetic_order_without_4f_moments": "none"}, "notes_on_the_results": {"notes": ["With 2% less and more volume (steps of 0.02 in ln V), and the shape and atoms relaxed, the pressure changes by +1.41 and −1.29 GPa, which is a bulk modulus of 67.6 GPa.", "The r²SCAN gap changes by −61 meV when squeezed and by +47 meV when stretched. Those make no single slope. The squeezed side alone gives a dE/d ln V of 3.03 eV and the stretched side 2.34, and neither counts as a result.", "The least direct gap changes by −59 meV when squeezed and by +46 meV when stretched. Those make no single slope. The squeezed side alone gives a dE/d ln V of 2.94 eV and the stretched side 2.30, and neither counts as a result."]}, "run_times": {"this_property": ["Our DFT code, r²SCAN relaxation in a fixed cell, 3 runs (40 atoms, 4×4×4 k-mesh): from 28 s (3 steps) to 45 s (5 steps) on 16 vCPUs (AMD EPYC), summing to 1.9 min.", "Our DFT code, r²SCAN single point with band energies, 3 runs (40 atoms, 3×3×3 k-mesh, bands at 18 k-points): 19 to 22 s each on 16 vCPUs (AMD EPYC), summing to 62 s.", "Together these used 47 vCPU-minutes."]}}